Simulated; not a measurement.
{"fragment": "SiH2Cl", "formula": "SiH2Cl", "covered_by": "Ru*, 16 in the cell, or 16.5 a nm²", "face": "CsCl-type RuSi(110)", "about": "Part of a network of reactions for the thermal atomic layer deposition of RuSi on itself. The slab was cut from the crystal at rev-vdW-DF2's lattice (a = 2.931 Å), and is 6.3 Å thick, with its lowest 50% of atoms held and Ru and Si outermost. In rev-vdW-DF2 it had the lowest surface energy of 8 endings of 5 low-index faces that aren't polar, each in its smallest cell, at chemical potentials midway between those of the film's equilibria with its two neighbouring solids. In rev-vdW-DF2's tests of this slab with Cl, CO and an adatom, a finer k-mesh than the energies' moved an energy of adsorption by up to 0.03 eV (1.5%), a wider cell (where the site was the same) by 0.02 eV (1.1%), and more held layers by 0.04 eV (2.2%), where the percentages are of those energies' mean size. The film is taken to be this form of the crystal, though it may grow in another, or be amorphous.", "method": "Plane-wave PAW DFT in our DFT code. rev-vdW-DF2 made the structures and vibrations, from starts that learned potentials proposed, and r²SCAN+rVV10, optB88-vdW and RPBE are single points on those structures. optB88-vdW is close kin to rev-vdW-DF2, so their agreement shows little. RPBE has no dispersion, so it binds large fragments too weakly, to the slab and to each other. A star marks what is adsorbed. Energies are electronic, with no zero-point energy unless they say so. PET-MAD ran with D3 dispersion. The slab is Ru32Si32, with its lowest 32 atoms held, in a cell of 0.97 nm² by 25 Å, with a dipole correction. Its k-mesh is 2×2 shifted for structures and 3×3 for energies, which are extrapolated from a Gaussian smearing of 0.2 eV. Each energy had a search for lower electronic states. rev-vdW-DF2's also tested for a magnet, and the other methods have spin only where it found one. But r²SCAN+rVV10, which favours magnets, was tried with spin on this layer in any case. In a bond or a structure the slab's atoms are marked (s) and the layer's (l), and z is from the slab's highest atom under the layer alone. Atoms count as bonded within 1.22 times the sum of their covalent radii plus 0.1 Å, and hollows of different stacking aren't told apart. Wavenumbers are with the slab held still, so by the reduced mass the stretch of a bond to one of its atoms is too low, by up to about half where that atom is much the lighter. The layer is held still too, so the stretch of a heavy atom's bond to one of its light atoms can be several times too low. The layer serves as the surface. Its atoms stay near their places in the lowest arrangement found in which all touch the slab, and none of the slab's moves by over about 1.8 Å. Each energy is taken against that layer alone. Whatever the equation names is added to the whole layer. Whether such a layer would form, or last at a process's temperature, isn't tested here.", "the_layer_alone_in_rev-vdW-DF2": {"copies_by_their_bonds": {"Ru to 2 Ru and 2 Si": 8, "Ru to 2 Ru": 8}, "contacts_of_bonding_length_between_copies": {"Ru–Ru": 44}}, "known_errors": ["Against 9 binding energies of H, O and small molecules on Ru, Rh and Ir, derived from measurements, the mean absolute error was 0.33 eV (29% of the mean size) in rev-vdW-DF2, 0.49 (43%) in r²SCAN+rVV10, 0.33 (29%) in optB88-vdW and 0.29 (25%) in RPBE. In rev-vdW-DF2, all of them were too strong. RPBE's error is mostly that of NH₃ and two alkanes, which it binds too weakly or not at all. In rev-vdW-DF2, 7 differences between them of over 0.2 eV (0.61 on average) were 25% off, and 100% had the right sign. So rev-vdW-DF2 missed our pass mark (0.2 eV and 25%, with differences under 50% off and 85% right in sign). Trends between faces are barely tested. No measured case had a halogen, a precursor or a large ligand, or was on Mo or a compound.", "That check is of clean faces. Among spectators only two values were checked, water's binding among O on Ru and CO's barrier to burning among O on Rh (with 0.44 of a layer, against the measured 0.5), and the mean absolute error was 0.18 eV (20% of the mean size) in rev-vdW-DF2, 0.33 (37%) in r²SCAN+rVV10, 0.18 (21%) in optB88-vdW and 0.27 (30%) in RPBE. These are too few for a pass.", "A lower arrangement may exist. A fragment that is no step's reactant has seldom had such a start.", "Of 161 random states and tops on covered faces, a search twice as long from another seed found one lower by over 0.1 eV for 29 (18%), by 1.12 eV at most, and only a higher one for 25. It found one for 1 of the 2 that had none.", "In 14 random cases with no spin in the narrower cells, VASP's r²SCAN+rVV10 gave the saddles' heights over their two ends within 0.008 eV of this program's on average (1.0% of their mean size), and 0.04 eV at worst."], "search": "The learned potential PET-MAD relaxed 40 starts, and then 16 changes to the lowest. Another learned potential relaxed the lowest again, with more starts. DFT relaxed 4 of the proposed structures.", "reaction": "SiH4(g) + HCl(g) → SiH2Cl* + 1.5 H2(g)", "its_energy_eV": {"covered": {"rev-vdW-DF2": -2.61, "r²SCAN+rVV10": -3.1, "optB88-vdW": -2.61, "RPBE": -1.84, "range": "1.26 eV, 50% of their mean size (0.49 eV without RPBE)", "signs": "agree"}, "clean": {"rev-vdW-DF2": -2.23, "r²SCAN+rVV10": -2.38, "optB88-vdW": -2.14, "RPBE": -1.51}}, "rise_from_the_clean_face_eV": {"rev-vdW-DF2": -0.38, "r²SCAN+rVV10": -0.72, "optB88-vdW": -0.48, "RPBE": -0.33, "range": "0.39 eV, 82% of their mean size (0.34 eV without RPBE)", "signs": "agree"}, "in_rev-vdW-DF2": {"bonded": "Si to 1 Ru; Cl to 1 Ru", "bonded_on_the_clean_face": "Si to 2 Ru; H to 1 Ru", "bonds_to_the_slab_Å": {"Si1–Ru(l)": [2.3], "Cl4–Ru(l)": [2.34]}, "own_bonds_Å": {"Si1–H2": 1.5, "Si1–H3": 1.5, "Si1–Cl4": 2.28}, "bader_charge_e": 0.17, "bader_charges_e": {"Si1": 2.01, "H2": -0.63, "H3": -0.63, "Cl4": -0.57}, "work_function_eV": {"the_layer_alone": 5.37, "with_it": 5.17}, "wavenumbers_cm-1": "38 53 71 225 303 327 441 596 715 912 2107 2121", "structure_Å": "Si1 0.00 0.00 4.61; H2 1.16 -0.45 5.44; H3 -0.82 0.95 5.44; Cl4 -1.30 -1.85 4.91; Ru(l) 0.16 0.22 2.32; Ru(l) -1.37 -1.94 2.57"}, "doubts": ["Some of these results are doubtful; see the notes after them."], "notes_on_the_results": {"doubts": ["SiH2Cl* had the program's warning on its electronic state: changed order, unconfirmed state.", "In rev-vdW-DF2 3 of 4 starts of SiH2Cl* didn't stay as they were. The lowest of those became SiH* + Cl* + H*, 2.05 eV below the given state, which may be short-lived.", "The layer alone has a moment in r²SCAN+rVV10 that differs from rev-vdW-DF2's by over 2 μB, so that energy may include the slab's own magnetism.", "The layer alone had the program's warning on its electronic state: lower energy magnetic state, saddle point, unconfirmed state."]}, "run_times": ["a search for a fragment's layers with the learned potential PET-MAD (84 atoms): 1,444 s on 16 vCPUs (AMD EPYC).", "anneals by molecular dynamics, and relaxations with a learned potential, and not DFT (80 atoms): 125 s on one shared H100.", "relaxations with a learned potential, and not DFT, 2 runs (80 to 84 atoms): 1 to 6 s each on one shared H100.", "rev-vdW-DF2 relaxation of a slab in our DFT code, 9 runs (80 to 84 atoms): 72 to 505 s each on 16 vCPUs (AMD EPYC, Intel Xeon).", "rev-vdW-DF2 single point on a slab in our DFT code, with a search for lower electronic states, 4 runs (80 to 84 atoms): 61 to 293 s each on 16 vCPUs (AMD EPYC, Intel Xeon).", "a search for a fragment's poses with the learned potential PET-MAD (84 atoms): 254 s on 16 vCPUs (Intel Xeon).", "r²SCAN+rVV10 single point on a slab in our DFT code, with a search for lower electronic states, 4 runs (80 to 84 atoms): 117 to 2,177 s each on 16 vCPUs (AMD EPYC).", "optB88-vdW single point on a slab in our DFT code, with a search for lower electronic states, 2 runs (80 to 84 atoms): 104 to 105 s each on 16 vCPUs (Intel Xeon).", "RPBE single point on a slab in our DFT code, with a search for lower electronic states, 2 runs (80 to 84 atoms): 53 to 57 s each on 16 vCPUs (Intel Xeon).", "rev-vdW-DF2 force constants of an adsorbate by finite differences in our DFT code (84 atoms): 567 s on 16 vCPUs (Intel Xeon)."]}